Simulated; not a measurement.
{"formula": "Ba4P3", "space_group": "Pbam", "property": "spin–orbit splittings at the band edges", "method": {"name": "r²SCAN with spin–orbit coupling", "program": "dft", "known_error": "In our tests on 11 semiconductors with no atom heavier than tellurium, r²SCAN's split-off energies were typically 5% under the measured ones (in Carrier and Wei, arXiv:cond-mat/0403409), while its gaps are usually too narrow, and its spin splittings have had only one test against measurement (Sakano et al., arXiv:1205.3005)."}, "notes": ["The bands, and so the gap, were made self-consistent with spin–orbit coupling, with no atom moved.", "The crystal has an inversion, which with time reversal keeps every level twofold, so no band's spins are split.", "Coordinates of k are in the reciprocal axes of the conventional cell."], "caution": "The crystal's structure or ground state is in some doubt; see the notes after the results.", "values": {"r²SCAN_gap_without_the_coupling_eV": 0.96, "r²SCAN_gap_with_the_coupling_eV": 0.96, "valence_top_at": "Γ", "conduction_bottom_at": "zone-boundary point k = (0, 0, 0.5)", "valence_spin_splitting_meV": 0, "valence_spin_splitting_coefficient_α_eV_Å": 0, "conduction_spin_splitting_meV": 0, "conduction_spin_splitting_coefficient_α_eV_Å": 0}, "structure": {"cell": {"a": 12.553, "b": 13.217, "c": 11.294}, "sites": [["Ba", "4e", 0, 0, 0.1827], ["Ba", "4g", 0.1068, 0.2934, 0], ["Ba", "4g", 0.2255, 0.5829, 0], ["Ba", "4h", 0.1227, 0.1296, 0.5], ["Ba", "8i", 0.096, 0.7367, 0.2815], ["Ba", "8i", 0.172, 0.4336, 0.3182], ["P", "4f", 0, 0.5, 0.1014], ["P", "4g", 0.1371, 0.8609, 0], ["P", "4h", 0.0333, 0.5792, 0.5], ["P", "4h", 0.1373, 0.887, 0.5], ["P", "8i", 0.1648, 0.1785, 0.236]], "relaxed_in": "r²SCAN+rVV10", "starting_structure": "a calculated one from the Materials Project"}, "ground_state": {"method": "r²SCAN+rVV10", "program": "dft", "energy_above_hull_meV_per_atom": 0, "magnetic_order": "none"}, "notes_on_the_results": {"notes": ["Without the coupling, neither edge is a threefold level that lies clear of the other bands, so no split-off energy is given.", "The remaining notes are on the crystal's structure and ground state.", "Learned potentials relaxed some other structures of this formula and put them higher, and DFT didn't calculate them, so one may still be lower.", "At its size, the gap in r²SCAN+rVV10 is typically 20 to 40% too narrow, by our tests, and can be under half the real one."]}, "run_times": {"this_property": ["r²SCAN single point, 2 runs (56 atoms): 19 s (8 k-points) and 26 s (24 k-points) on 16 vCPUs (AMD EPYC).", "r²SCAN single point with band energies, 2 runs (56 atoms, 8 k-points): 40 s (bands at 16 k-points) and 69 s (bands at 34 k-points) on 16 vCPUs (AMD EPYC).", "r²SCAN+SOC single point with band energies (56 atoms, 8 k-points, with a search for the band edges over many further k-points): 3.7 min on 16 vCPUs (AMD EPYC).", "Together these used 1.7 vCPU-hours."]}}